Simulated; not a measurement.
{"formula": "BaAu(SeO3)2", "space_group": "C2/c", "property": "Mössbauer parameters", "of": {"nucleus": "197Au"}, "method": {"name": "r²SCAN", "program": "dft", "known_error": "Those of linear gold(I) were 11 to 38% too small, and those of square-planar gold(III) up to 1.9 mm/s off, most of all where the measured one is near zero. These runs use the DFT code's usual PAW data, as the ground state did."}, "notes": ["The hyperfine field rests on the calculated magnetic order, leaves out its orbital and dipolar parts, which can be as large, and isn't given as a value. It has hardly been tested at this nucleus, and may be several times off.", "Spin–orbit coupling is left out, which can move the gradients at and beside Au. In our tests it moved some heavy elements' by next to nothing, and Bi's in Bi₂Se₃ by over half.", "The gradients are those of the magnetic state, whose order, uneven filling of the orbitals or slight distortion can give a site a gradient or an asymmetry that the structure's symmetry forbids.", "The line was fitted to shifts from −1.47 to +2.45 mm/s, so one outside that range may be further off.", "The remaining notes are on the crystal's structure and ground state.", "r²SCAN can choose the wrong magnetic order, or give one to a crystal that really has none."], "caution": "The crystal's structure or ground state is in some doubt; see the notes after the results.", "structure": {"cell": {"a": 8.061, "b": 5.405, "c": 16.4, "beta": 88.4}, "sites": [["Ba", "4e", 0, 0.0305, 0.25], ["Au", "4a", 0, 0, 0], ["Se", "8f", 0.1212, 0.4981, 0.3993], ["O", "8f", 0.0038, 0.2349, 0.8957], ["O", "8f", 0.0367, 0.2815, 0.092], ["O", "8f", 0.1746, 0.4684, 0.3004]], "relaxed_in": "r²SCAN", "starting_structure": "a calculated one from the Open Quantum Materials Database"}, "values": {"sites": {"Au": {"isomer_shift_mm_per_s": null, "quadrupole_splitting_mm_per_s": 2.55, "Vzz_1e21_V_per_m2": 23.7, "asymmetry": 0.3, "Vzz_axis": "at 87° to its shortest bond (to O)", "contact_hyperfine_field_T": null}}}, "ground_state": {"method": "r²SCAN", "program": "dft", "energy_above_hull_meV_per_atom": 94, "magnetic_order": "antiferromagnetic"}, "notes_on_the_results": {"notes": ["The parameters are for atoms at rest. Velocities are for the γ ray of 77.3 keV. The splitting has the sign of eQVzz, for the ground level's tabulated quadrupole moment Q of +547 mb (Stone, IAEA, INDC(NDS)-0833, 2021).", "At Au the isomer shift comes out as −2.32 mm/s.", "At Au the calculation gives a contact hyperfine field of size 133.8 T.", "By Löwdin's projections in the DFT code, Au's d orbitals hold 9.32 electrons, and dxy + dx²−y² − (dxz + dyz)/2 − dz² is −0.42, with z along the axis of Vzz. These counts move charge from anions to cations, so they compare only between sites with like neighbours, and to about 0.03 electron. A positive imbalance makes Vzz more positive, but uneven p orbitals, which aren't counted, often outweigh it.", "The isomer shift is against a source in Pt, from the density at the nucleus by a straight line that is fitted to the measured shifts of 12 sites. It misses those by nearly a fifth of their range, so the shift isn't given as a value.", "The remaining notes are on the crystal's structure and ground state.", "Without a U, the gap in r²SCAN of a compound with moments on an open d shell can be several times too narrow."]}, "run_times": {"this_property": ["r²SCAN single point with electric field gradients (40 atoms, 60 k-points, spin-polarised): 99 s on 16 vCPUs (Intel Xeon).", "r²SCAN single point (40 atoms, 60 k-points, spin-polarised): 92 s on 16 vCPUs (AMD EPYC).", "Together these used 51 vCPU-minutes."]}}